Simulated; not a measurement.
{"fragment": "CH3CO", "formula": "C2H3O", "face": "NiSi(111)", "about": "Part of a network of reactions for the thermal atomic layer deposition of NiSi on itself. The slab was cut from the crystal at rev-vdW-DF2's lattice (a = 5.156, b = 3.364, c = 5.600 Å), and is 8.2 Å thick, with its lowest 57% of atoms held and Ni and Si outermost. In rev-vdW-DF2 it had the lowest surface energy, by only 1 to 3%, of 39 endings of 9 low-index faces that aren't polar, each in its smallest cell, at chemical potentials midway between those of the film's equilibria with its two neighbouring solids. In rev-vdW-DF2's tests of this slab with Cl, CO and an adatom, a finer k-mesh than the energies' moved an energy of adsorption by up to 0.01 eV (0.8%), a wider cell (where the site was the same) by 0.009 eV (0.7%), and more held layers by 0.03 eV (2.3%), where the percentages are of those energies' mean size.", "method": "Plane-wave PAW DFT. rev-vdW-DF2 made the structures and vibrations, from starts that learned potentials proposed, and r²SCAN+rVV10, optB88-vdW and RPBE are single points on those structures. optB88-vdW is close kin to rev-vdW-DF2, so their agreement shows little, and RPBE has no dispersion, so it binds large fragments too weakly. A star marks what is adsorbed. Each fragment is alone in its cell on a clean face, where a film that grows is crowded and rough. Energies are electronic, with no zero-point energy unless they say so. The slab is Ni42Si48, with its lowest 51 atoms held, in a cell of 1.16 nm² by 25 Å, with a dipole correction. Its k-mesh is 2×2 shifted for structures and 3×3 shifted for energies, which are extrapolated from a Gaussian smearing of 0.2 eV. Each energy had a search for lower electronic states. rev-vdW-DF2's also tested for a magnet, and the other methods have spin only where it found one. Free molecules and solids were relaxed in rev-vdW-DF2 too, in cells and meshes of their own, and each method has one cutoff for them and the slab. Atoms count as bonded within 1.22 times the sum of their covalent radii plus 0.1 Å, and hollows of different stacking aren't told apart. Wavenumbers are with the slab held still, so by the reduced mass the stretch of a bond to one of its atoms is too low, by up to about half where that atom is much the lighter.", "search": "The learned potential PET-MAD relaxed 112 starts, which were made by docking it at random sites. It then tried 64 changes to the lowest. Another learned potential relaxed 144 more starts. DFT relaxed 4 of the proposed structures.", "known_errors": ["Against 9 binding energies of H, O and small molecules on Ru, Rh and Ir, derived from measurements, the mean absolute error was 0.33 eV (29% of the mean size) in rev-vdW-DF2, 0.49 (43%) in r²SCAN+rVV10, 0.33 (29%) in optB88-vdW and 0.29 (25%) in RPBE. In rev-vdW-DF2, all of them were too strong. RPBE's error is mostly that of NH₃ and two alkanes, which it binds too weakly or not at all. In rev-vdW-DF2, 7 differences between them of over 0.2 eV (0.61 on average) were 25% off, and 100% had the right sign. So rev-vdW-DF2 missed our pass mark (0.2 eV and 25%, with differences under 50% off and 85% right in sign). Trends between faces are barely tested. No measured case had a halogen, a precursor or a large ligand, or was on Mo or a compound.", "A random 75 early fragments were searched again, about three times as hard and from another seed. In rev-vdW-DF2 that found a state over 0.1 eV lower (3% of a mean formation energy) in 6 of them, by at most 0.8 eV. The larger ones among them had had about 50 to 65 starts on PET-MAD, where later ones have 112."], "formation_energy_eV": {"reaction": "2 CH4(g) + H2O(g) → CH3CO* + 3.5 H2(g)", "rev-vdW-DF2": 1.01, "r²SCAN+rVV10": 1.09, "optB88-vdW": 0.93, "RPBE": 1.94, "range": "1.01 eV, 81% of their mean size (0.16 eV without RPBE)", "signs": "agree"}, "in_rev-vdW-DF2": {"bonded": "C to 2 Si; O to 1 Si", "bonds_to_the_slab_Å": {"C5–Si(s)": [1.96, 2.0], "O6–Si(s)": [1.7]}, "own_bonds_Å": {"C1–H2": 1.1, "C1–H3": 1.1, "C1–H4": 1.1, "C1–C5": 1.51, "C5–O6": 1.45}, "bader_charge_e": -1.86, "bader_charges_e": {"C1": 0.04, "H2": 0.01, "H3": 0.02, "H4": 0.02, "C5": -0.67, "O6": -1.27}, "work_function_eV": {"clean": 4.92, "with_it": 4.8}, "largest_move_of_a_slab_atom_Å": 0.26, "poses_and_their_eV_above_it_on_the_structures_mesh": [["C to 2 Si; O to 1 Si", 0.0], ["C to 1 Si; O to 1 Si", 0.27], ["C to 2 Si; O to 1 Si", 0.28], ["C to 1 Ni and 1 Si; O to 2 Si", 0.33]], "structure_Å": "C1 0.00 0.00 2.42; H2 -0.87 -0.65 2.25; H3 -0.33 0.90 2.96; H4 0.72 -0.54 3.05; C5 0.64 0.38 1.10; O6 1.77 1.26 1.35; Si(s) -0.50 1.16 -0.29; Si(s) 1.26 -1.02 -0.18; Si(s) 2.63 1.70 -0.04"}, "run_times": ["a search for a fragment's poses with the learned potential PET-MAD (96 atoms): 481 s on 16 vCPUs (AMD EPYC).", "relaxations with a learned potential, and not DFT (96 atoms): 24 s on one shared H100.", "rev-vdW-DF2 relaxation of a slab, 5 runs (90 to 96 atoms): 40 to 281 s each on 16 vCPUs (AMD EPYC, Intel Xeon).", "rev-vdW-DF2 single point on a slab, with a search for lower electronic states, 3 runs (90 to 96 atoms): 27 to 416 s each on 16 vCPUs (AMD EPYC).", "r²SCAN+rVV10 single point on a slab, with a search for lower electronic states, 2 runs (90 to 96 atoms): 126 to 178 s each on 16 vCPUs (AMD EPYC).", "optB88-vdW single point on a slab, with a search for lower electronic states, 2 runs (90 to 96 atoms): 44 to 62 s each on 16 vCPUs (AMD EPYC).", "RPBE single point on a slab, with a search for lower electronic states, 2 runs (90 to 96 atoms): 29 to 60 s each on 16 vCPUs (AMD EPYC).", "rev-vdW-DF2 force constants of an adsorbate by finite differences in the DFT code (96 atoms): 550 s on 16 vCPUs (AMD EPYC)."]}